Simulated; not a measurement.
{"formula": "Rh4SnSi3", "space_group": "Pm", "property": "orbital make-up of the electronic states", "method": {"name": "r²SCAN, with Löwdin's projections of the states", "program": "our DFT code", "known_error": "In our tests on 61 crystals, our DFT code and VASP agreed within 0.05 eV on a centre and 1 point on a share nine times in ten, but another choice of orbitals often changes a share by 10 to 60% of itself, and typically moves a centre by 0.1 eV, or by 0.3 for an early metal's d and 0.7 for a metal's p."}, "notes": ["Our DFT code projects the states on free atoms' orbitals, made orthogonal by Löwdin's method, and our own script averages over energy, so counts and shares are approximate.", "A shell's centre is the mean energy of the middle 80% of its filled states, over all its element's atoms, and its marks are the means around their 10% and 90% points. Its count includes its share of the bonds, so a formally empty shell has one too.", "Energies are from the Fermi level, and states are counted down to −12 eV, or −17 for Sn 5s, Sn 5p and Si 3p. A shell may have gaps between its marks, so its centre is a mean and needn't be a level. Weight in a distant band can pull a mark far out, and the centre too.", "Densities of states are of both spins, and are converged to about 5%, except beside narrow peaks and in dips. Those at the Fermi level are averaged over about 0.1 eV, so beside a steep edge they take in its tail.", "The rest of the states lies in shells that aren't named, such as most elements' outer s, or in no orbital, as between the atoms. Most metals' empty p shells aren't projected on, so their neighbours' counts and shares take in part of that weight.", "These states are calculated without spin–orbit coupling, which would split Sn 5p."], "structure": {"cell": {"a": 5.646, "b": 3.247, "c": 6.543, "beta": 91.1}, "sites": [["Rh", "1a", 0, 0, 0], ["Rh", "1a", 0.4891, 0, 0.0714], ["Rh", "1b", 0.0005, 0.5, 0.6289], ["Rh", "1b", 0.4766, 0.5, 0.5096], ["Sn", "1a", 0.8095, 0, 0.363], ["Si", "1a", 0.3047, 0, 0.7345], ["Si", "1b", 0.1999, 0.5, 0.2214], ["Si", "1b", 0.6803, 0.5, 0.8594]], "relaxed_in": "r²SCAN", "starting_structure": "a calculated one from the Open Quantum Materials Database"}, "values": {"filled_shells": {"Rh 4d": {"electrons_per_atom": 8.4, "centre_eV": -2.95, "lower_mark_eV": -5.4, "upper_mark_eV": -1.0}, "Sn 5s": {"electrons_per_atom": 1.3, "centre_eV": -7.91, "lower_mark_eV": -10.5, "upper_mark_eV": -2.9}, "Sn 5p": {"electrons_per_atom": 2.5, "centre_eV": -3.84, "lower_mark_eV": -8.1, "upper_mark_eV": -0.9}, "Si 3p": {"electrons_per_atom": 2.6, "centre_eV": -3.94, "lower_mark_eV": -7.3, "upper_mark_eV": -1.0}}, "states_at_the_fermi_level_per_eV_per_atom": 0.45, "mean_states_per_eV_per_atom_in_ranges_from_the_fermi_level": {"−1.5 to 0 eV": 0.68, "−0.3 to 0 eV": 0.47, "0 to 0.3 eV": 0.3, "0 to 1.5 eV": 0.26}, "shares_at_the_fermi_level_percent": {"Rh 4d": 59, "Si 3p": 21, "Sn 5p": 9, "Sn 5s": 2, "the rest": 10}, "states_at_the_fermi_level_per_eV_per_atom_of_its_element": {"Rh 4d": 0.52, "Sn 5s": 0.056, "Sn 5p": 0.31, "Si 3p": 0.25}}, "ground_state": {"method": "r²SCAN", "program": "our DFT code", "energy_above_hull_meV_per_atom": 95, "magnetic_order": "none"}, "notes_on_the_results": {"notes": ["Within 1.5 eV of the Fermi level the density of states, per eV and atom and averaged over about 0.1 eV, is highest (1.19) at the lower end of that range. Within 1.5 eV of the Fermi level it is lowest (0.19) at +0.45 eV."]}, "run_times": {"this_property": ["Our DFT code, r²SCAN single point with density of states (8 atoms, 462 k-points, 2,400-point k-mesh for the density of states): 98 s on 16 vCPUs (Intel Xeon)."]}}